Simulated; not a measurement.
{"formula": "Ba8GaN2", "space_group": "C2/m", "property": "magnetic ground state among collinear orders", "method": {"name": "r²SCAN+rVV10", "program": "dft", "known_error": "On metals with no moment on V to Ni or in an f shell in our tests, it told rightly whether a magnet has a net moment or is an antiferromagnet in 4 of 7, gave moments to 7 of 18 that have no magnetic order, and made weak magnets' moments several times too large. Its competing phases and elements may have used any of our builds. Put on one zero, their energies agreed within 0.13 meV per atom in nine of ten, but about one magnetic run in fifty ended in another state."}, "notes": ["The moments are spins alone, and a site's is that within a sphere whose radius is about 0.4 of its atom's shortest bond."], "caution": "Some of these results are doubtful; see the notes after them.", "values": {"magnetic_order": "antiferromagnetic", "kind_of_order_is_decided_in_this_method": true, "net_moment_μB_per_formula_unit": 0.0, "site_moments_μB": {"Ga": [0.46, -0.46]}, "list_of_orders": [{"order": "the ground state's order (spins opposed in all of the Ga–Ga pairs at 7.03 Å and none at 9.44 Å)", "energy_meV_per_magnetic_atom": -61}, {"order": "parallel spins", "energy_meV_per_magnetic_atom": 0}, {"order": "spins opposed in none of the Ga–Ga pairs at 7.03 Å and half at 9.44 Å", "energy_meV_per_magnetic_atom": 28}, {"order": "spins opposed in all of the Ga–Ga pairs at 7.03 Å and half at 9.44 Å", "energy_meV_per_magnetic_atom": 63}]}, "structure": {"cell": {"a": 15.927, "b": 10.151, "c": 7.028, "beta": 94.64}, "sites": [["Ba", "4i", 0.1813, 0, 0.2751], ["Ba", "4i", 0.3386, 0, 0.7608], ["Ba", "8j", 0.1111, 0.1976, 0.7346], ["Ga", "2a", 0, 0, 0], ["N", "4i", 0.192, 0, 0.6329]], "relaxed_in": "r²SCAN+rVV10", "starting_structure": "a calculated one from the Alexandria database"}, "ground_state": {"method": "r²SCAN+rVV10", "program": "dft", "energy_above_hull_meV_per_atom": 86}, "notes_on_the_results": {"notes": ["By their coarse meshes of k-points, the list's energies can be several meV off.", "Spins are opposed in all of the Ga–Ga pairs at 7.03 Å and in none at 9.44 Å. The spins form alternating (001) layers, 7.0 Å apart. With its spins parallel, the net moment is 1.17 μB per formula unit, which counts the spin outside the spheres too. DFT often gives a metal weak moments that the real one lacks, so this one's may not be real.", "This is the lowest state found from 13 collinear starts. The list's distances and energies, per Ga, are from rougher runs with fewer k-points, on one structure close to the final one. With the two compared states relaxed and with the full k-points, this state lies 56 meV per Ga below parallel spins. The list leaves out further states, from +94 up."]}}